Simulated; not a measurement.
{"formula": "LuVO4", "space_group": "I4_1/amd", "property": "the optical frequencies, with the atoms that move in each", "method": {"name": "lattice dynamics at Γ, starting from the crystal as relaxed in r²SCAN+D4", "program": "our DFT code", "run_in": "r²SCAN+D4", "as_run": ["Our DFT code calculated the vibrations at Γ from displacements in r²SCAN+D4, for the relaxed crystal."], "in_general": "The harmonic frequencies at the zone centre of the primitive cell are calculated in the ground state's own method and magnetic order, for a metal or an insulator. They leave out the longitudinal shift, anharmonicity and the rest of the zone, so they can't show that a crystal is stable. Against 15 or more crystals' measurements, r²SCAN's and HSE06's highest frequency was typically 2 or 3% off, more if soft. Our DFT code gives the force constants, or VASP the forces on displaced atoms, from which our own scripts take them. The scripts impose the crystal's symmetry and the acoustic sum rule, and find the modes."}, "notes": ["Our DFT code calculated the vibrations at Γ from displacements in r²SCAN+D4, for the relaxed crystal."], "structure": {"origin_choice": 2, "cell": {"a": 6.998, "c": 6.206}, "sites": [["Lu", "4a", 0, 0.75, 0.125], ["V", "4b", 0, 0.25, 0.375], ["O", "16h", 0, 0.0629, 0.1995]], "relaxed_in": "r²SCAN+D4", "starting_structure": "a measured one from the Crystallography Open Database"}, "values": {"lowest_optical_vibration_at_Γ_in_cm⁻¹": 92, "highest_vibration_at_Γ_without_the_longitudinal_shift_in_cm⁻¹": 928}, "notes_on_the_results": {"notes": ["Optical vibrations at Γ in cm⁻¹, each with the element that has the largest share of its kinetic energy: 92 (100% O), 108 (×2, 85% Lu), 116 (97% Lu), 158 (×2, 86% O), 184 (×2, 36% O), 188 (100% O), 191 (50% O), 244 (×2, 93% O), 254 (×2, 50% O), 266 (100% O), 271 (50% O), 316 (×2, 80% O), 359 (100% O), 381 (100% O), 399 (×2, 87% O), 451 (64% O), 458 (100% O), 497 (79% O), 804 (×2, 68% O), 833 (63% O), 847 (70% O), 862 (×2, 72% O), 908 (100% O), 928 (100% O). In a polar crystal these are the transverse frequencies.", "Each element's frequency in cm⁻¹, if one of its atoms moved in every primitive cell, all in step, with the other atoms held, as a root mean square over sites and directions: Lu 134, V 518 and O 510. The root mean square of all the frequencies at Γ, with the three acoustic ones as zero, is 470 cm⁻¹."]}, "run_times": {"this_calculation": ["Our DFT code, r²SCAN+D4 finite-difference Γ-point phonons with their ground state (12 atoms, 4×4×4 k-mesh): 14 s on 16 vCPUs (AMD EPYC)."]}}